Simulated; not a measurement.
{"formula": "Pr2Ni2I", "space_group": "Cmcm", "property": "magnetic ground state among collinear orders", "method": {"name": "r²SCAN+rVV10", "program": "our DFT code", "known_error": "On metals of V to Ni other than oxides and halides in our tests, it told rightly whether a magnet has a net moment or is an antiferromagnet in 82 of 96, made strong magnets' net moments 14% too large on average, and gave moments to 13 of 22 that have no magnetic order. Its competing phases and elements may have used one too. Put on one zero, their energies agreed within 0.13 meV per atom in nine of ten, but about one magnetic run in fifty ended in another state."}, "notes": ["The moments are spins alone, and a site's is that within a sphere whose radius is about 0.4 of its atom's shortest bond.", "Moments that are too large can reverse the polarisation's sign, as they do in iron.", "Pr is calculated as trivalent, with its 4f electrons held in the core, so their moment and levels are left out. Its PAW file is pslibrary's, regenerated with an added f projector that was set by agreement with VASP.", "In our tests, without rVV10, r²SCAN made most magnetic metals' net moments too large, a few by over half. A weak moment can be several times too large, and even a large one may not be real."], "caution": "Some of these results are doubtful; see the notes after them.", "values": {"magnetic_order_without_4f_moments": "ferromagnetic", "kind_of_order_is_decided_in_this_method": false, "net_moment_without_4f_moments_μB_per_formula_unit": 0.46, "magnetisation_without_4f_moments_T": 0.043, "site_moments_without_4f_moments_μB": {"Ni": [0.35, 0.25]}, "spin_polarisation_at_fermi_level_percent_without_4f_moments": -33, "list_of_orders": [{"order": "parallel spins", "energy_meV_per_magnetic_atom": -0.8}, {"order": "parallel spins (0.3 μB on only half of the Ni)", "energy_meV_per_magnetic_atom": 0.0}, {"order": "no moments", "energy_meV_per_magnetic_atom": 0.0}, {"order": "spins opposed in all of the Ni–Ni pairs at 8.71 Å", "energy_meV_per_magnetic_atom": 0.4}]}, "structure": {"cell": {"a": 4.058, "b": 7.037, "c": 17.431}, "sites": [["Pr", "8f", 0, 0.0212, 0.1054], ["Ni", "8f", 0, 0.3335, 0.5004], ["I", "4c", 0, 0.3509, 0.25]], "relaxed_in": "r²SCAN+rVV10", "starting_structure": "a calculated one from the Materials Project"}, "ground_state": {"method": "r²SCAN+rVV10", "program": "our DFT code", "energy_above_hull_meV_per_atom": 0}, "notes_on_the_results": {"notes": ["By their coarse meshes of k-points, the list's energies can be several meV off.", "The polarisation is averaged over about 0.1 eV, and is negative since it favours the minority spin.", "The crystal's relaxation began in space group P6_3/mmc with 10 atoms in the primitive cell, and didn't keep that symmetry.", "The magnetic order is undecided, since the lowest states are too close to rank with confidence. One of them has opposed spins and no net moment, and the values are for another. DFT often gives a metal weak moments, outside its 4f shells, that the real one lacks, so this one's may not be real.", "This is the lowest state found from ten collinear starts. The list's distances and energies, per Ni, are from rougher runs with fewer k-points, on the structure relaxed from parallel spins. With the two compared states relaxed and with the full k-points, the best other state lies 2.9 meV per Ni higher.", "Its bands and formation energy have no values with spin–orbit coupling, since VASP, which has to add it for this crystal, doesn't find our DFT code's moments in r²SCAN."]}}